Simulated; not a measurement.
{"material": "amorphous Hf₀.₇B₀.₃O₁.₈₅ on GaP", "family": "amorphous insulators on silicon, germanium and other cubic channels", "design": {"channel": "GaP", "host": "Hf", "guest": "B", "share": 0.3, "nitrogen": 0}, "what": "one periodic stack of amorphous Hf₀.₇B₀.₃O₁.₈₅ and GaP(001), with two interfaces", "formula": "Ga48Hf28B12O86P40", "method": "A stack is periodic, with two abrupt interfaces on GaP(001), and has no native oxide, interlayer, hydrogen or fixed charge. Both of the channel's faces end in Ga. The insulator has just enough extra anions to take the electrons of the faces' cut bonds. The insulator was melted and quenched between the faces by the learned potential PET-MAD, with every mass set to 25 u, under restraints that keep the channel whole, its back bonds free of anions, the anions apart and the film unpolarised. Then r²SCAN relaxed it for up to about eight steps at one k-point, with the channel's inner planes held, and lined up the two sides by the potentials at their atoms. The insulator's edges are medians over 6 cells of the glass alone, which PET-MAD quenched and r²SCAN relaxed. They are from PBE0 with 1/ε∞ of exact exchange, in one snapshot of PET-MAD's zero-point and 300 K vibrations. The channel's edges are HSE06's at r²SCAN's lattice, with the valence edge raised as spin–orbit coupling raises r²SCAN's. The code is our DFT code, but for the channel's lattice and spin–orbit shift and the glass's ε∞, which are VASP's.", "check_against_measurements": {"summary": "This method failed its check, against internal photoemission from one group on 12 channels and photoemission from seven groups on silicon. Between channels, a change in the insulator's conduction edge over the channel's valence edge was 0.68 eV off (root mean square), where 0.5 was allowed and predicting no change gives 0.70. A change of insulator was 0.69 eV off for electrons, against 0.64, and 0.87 for holes, against 0.92. Without silica, both were about twice as far off as predicting no change. Against internal photoemission, the conduction edges of insulators other than silica lay 0.5 eV too low on silicon, on average, and 0.5 eV too high on germanium. Barriers for holes were 0.7 eV too high on average, and Al₂O₃'s and HfO₂'s on silicon 0.9 to 2.3 eV too high. Nine of the alloy channels weren't compared, SiGe among them. The channel's gap, which the barrier for electrons subtracts, is unchecked, as are the density, the permittivity and the bonds.", "properties": {}}, "caveats": ["The potential feels no long-range field, and it sets where the ions near the interface end up, and so the interface's dipole. Melting eight pairs again in r²SCAN moved their mean barriers by up to 0.7 eV, and the standard errors leave that out.", "A stack has a gap if r²SCAN gives it over 0.3 eV at its one k-point. The others are averaged in, and the mean is unsound if they are the majority.", "By our own rule, a cell is partly crystallised if its cations' strongest Bragg peak is over half a perfect crystal's. Glassy ones have 0.15 to 0.4 of it, and some lie between.", "The hybrid's gaps of these glasses can miss those of real films by about 2 eV either way. Silica's is 9.9 eV against a measured 8.9 (Afanas'ev and Stesmans, 2000)."], "this_stack": {"electron_barrier_ev": 2.245, "hole_barrier_ev": 2.329, "r2scan_gap_at_one_k_point_ev": 2.191}, "mean_of_all_stacks": {"electron_barrier_ev": 1.856, "hole_barrier_ev": 2.72, "percent_with_a_gap": 100.0}, "partly_crystallised": false, "strongest_bragg_peak_of_the_cations": 0.189, "mean_atom_of_the_channel_faces": {"bonds_to_insulator_anions": 2.062, "bonds_to_insulator_cations": 0.0, "bonds_along_the_face": 0.0, "share_with_under_four_bonds": 0.062}, "largest_force_left_ev_angstrom": 0.061, "quench_ps": 13.8, "structure_from_learned_potential": {"lattice_angstrom": [[10.9, 0.0, 0.0], [0.0, 10.9, 0.0], [0.0, 0.0, 29.922]], "sites_fractional": [["Ga", 0.9895, 0.9916, 0.4451], ["Ga", 0.2163, 0.2154, 0.4608], ["Ga", 0.0564, 0.5245, 0.4653], ["Ga", 0.2571, 0.7601, 0.4565], ["Ga", 0.5103, 0.9883, 0.4604], ["Ga", 0.7371, 0.2207, 0.4569], ["Ga", 0.5018, 0.4916, 0.4482], ["Ga", 0.782, 0.7641, 0.4538], ["P", 0.1336, 0.3743, 0.4135], ["P", 0.3772, 0.1199, 0.417], ["P", 0.1283, 0.8684, 0.4074], ["P", 0.3756, 0.6257, 0.4104], ["P", 0.6289, 0.3624, 0.41], ["P", 0.8725, 0.1302, 0.4056], ["P", 0.6266, 0.8639, 0.4105], ["P", 0.8916, 0.6147, 0.4165], ["Ga", 0.0033, 0.2571, 0.3648], ["Ga", 0.2536, 0.0009, 0.3658], ["Ga", 0.9992, 0.745, 0.3646], ["Ga", 0.2507, 0.4969, 0.3648], ["Ga", 0.4944, 0.2445, 0.3654], ["Ga", 0.7464, 0.9979, 0.3642], ["Ga", 0.5005, 0.7481, 0.3638], ["Ga", 0.7547, 0.4988, 0.3666], ["P", 0.125, 0.125, 0.3188], ["P", 0.375, 0.375, 0.3188], ["P", 0.125, 0.625, 0.3188], ["P", 0.375, 0.875, 0.3188], ["P", 0.625, 0.125, 0.3188], ["P", 0.875, 0.375, 0.3188], ["P", 0.625, 0.625, 0.3188], ["P", 0.875, 0.875, 0.3188], ["Ga", 0.0, 0.0, 0.2732], ["Ga", 0.25, 0.25, 0.2732], ["Ga", 0.0, 0.5, 0.2732], ["Ga", 0.25, 0.75, 0.2732], ["Ga", 0.5, 0.0, 0.2732], ["Ga", 0.75, 0.25, 0.2732], ["Ga", 0.5, 0.5, 0.2732], ["Ga", 0.75, 0.75, 0.2732], ["P", 0.125, 0.375, 0.2277], ["P", 0.375, 0.125, 0.2277], ["P", 0.125, 0.875, 0.2277], ["P", 0.375, 0.625, 0.2277], ["P", 0.625, 0.375, 0.2277], ["P", 0.875, 0.125, 0.2277], ["P", 0.625, 0.875, 0.2277], ["P", 0.875, 0.625, 0.2277], ["Ga", 0.0, 0.25, 0.1821], ["Ga", 0.25, 0.0, 0.1821], ["Ga", 0.0, 0.75, 0.1821], ["Ga", 0.25, 0.5, 0.1821], ["Ga", 0.5, 0.25, 0.1821], ["Ga", 0.75, 0.0, 0.1821], ["Ga", 0.5, 0.75, 0.1821], ["Ga", 0.75, 0.5, 0.1821], ["P", 0.125, 0.125, 0.1366], ["P", 0.375, 0.375, 0.1366], ["P", 0.125, 0.625, 0.1366], ["P", 0.375, 0.875, 0.1366], ["P", 0.625, 0.125, 0.1366], ["P", 0.875, 0.375, 0.1366], ["P", 0.625, 0.625, 0.1366], ["P", 0.875, 0.875, 0.1366], ["Ga", 0.0002, 0.0048, 0.0911], ["Ga", 0.2496, 0.247, 0.0869], ["Ga", 0.0094, 0.4942, 0.0914], ["Ga", 0.2512, 0.7465, 0.0925], ["Ga", 0.4988, 0.0025, 0.0894], ["Ga", 0.7499, 0.2538, 0.0917], ["Ga", 0.5004, 0.5015, 0.0913], ["Ga", 0.7477, 0.7473, 0.0904], ["P", 0.1211, 0.3724, 0.0414], ["P", 0.383, 0.1217, 0.0365], ["P", 0.1328, 0.8752, 0.0483], ["P", 0.3714, 0.622, 0.0463], ["P", 0.629, 0.3821, 0.045], ["P", 0.8798, 0.1384, 0.048], ["P", 0.6212, 0.8736, 0.044], ["P", 0.8807, 0.6177, 0.0466], ["Ga", 0.9799, 0.2567, 0.988], ["Ga", 0.2663, 0.9681, 0.9958], ["Ga", 0.9822, 0.7714, 0.0083], ["Ga", 0.2665, 0.4828, 0.9983], ["Ga", 0.5025, 0.2748, 0.9955], ["Ga", 0.7544, 0.0084, 0.0071], ["Ga", 0.4782, 0.7611, 0.0018], ["Ga", 0.777, 0.4806, 0.9987], ["Hf", 0.0877, 0.1354, 0.5441], ["O", 0.4988, 0.2814, 0.7564], ["Hf", 0.7464, 0.9453, 0.846], ["O", 0.2079, 0.6739, 0.6335], ["B", 0.6911, 0.7357, 0.5581], ["O", 0.2857, 0.4272, 0.7833], ["O", 0.645, 0.3045, 0.6072], ["B", 0.0881, 0.7869, 0.7373], ["O", 0.7262, 0.7596, 0.5149], ["O", 0.9657, 0.5362, 0.8942], ["O", 0.4616, 0.6362, 0.6333], ["O", 0.1274, 0.5419, 0.8426], ["Hf", 0.3134, 0.708, 0.9105], ["Hf", 0.9863, 0.9644, 0.9345], ["Hf", 0.8984, 0.265, 0.8275], ["Hf", 0.0908, 0.8655, 0.8245], ["Hf", 0.5216, 0.0186, 0.5947], ["O", 0.6893, 0.0819, 0.9587], ["B", 0.1668, 0.6686, 0.6764], ["O", 0.0054, 0.7596, 0.9467], ["O", 0.4536, 0.404, 0.6028], ["O", 0.7755, 0.2993, 0.7736], ["O", 0.6532, 0.6314, 0.5786], ["O", 0.2199, 0.241, 0.5202], ["O", 0.7409, 0.6115, 0.955], ["O", 0.9748, 0.707, 0.8489], ["O", 0.117, 0.35, 0.7274], ["O", 0.3924, 0.5649, 0.8772], ["O", 0.7832, 0.9655, 0.6996], ["O", 0.2062, 0.5713, 0.7018], ["O", 0.2162, 0.5574, 0.943], ["O", 0.8938, 0.0681, 0.5398], ["Hf", 0.0113, 0.4406, 0.5777], ["O", 0.8596, 0.4954, 0.7089], ["Hf", 0.1349, 0.508, 0.7698], ["O", 0.8141, 0.1141, 0.8626], ["O", 0.2798, 0.3233, 0.8898], ["O", 0.0107, 0.6249, 0.5748], ["Hf", 0.2971, 0.4879, 0.6402], ["O", 0.5245, 0.6692, 0.952], ["B", 0.4257, 0.8555, 0.5269], ["O", 0.0732, 0.0077, 0.8719], ["O", 0.6126, 0.3663, 0.6965], ["B", 0.5638, 0.2658, 0.7158], ["O", 0.6648, 0.0733, 0.4774], ["O", 0.9556, 0.1594, 0.7674], ["O", 0.253, 0.9491, 0.8], ["O", 0.0912, 0.758, 0.6931], ["O", 0.0546, 0.2742, 0.8648], ["O", 0.1906, 0.0492, 0.5882], ["Hf", 0.8615, 0.7014, 0.9062], ["Hf", 0.6008, 0.7384, 0.6437], ["O", 0.5981, 0.7603, 0.7924], ["Hf", 0.7491, 0.9639, 0.5257], ["O", 0.1601, 0.034, 0.9539], ["O", 0.7597, 0.3373, 0.862], ["O", 0.5814, 0.2896, 0.9398], ["B", 0.2385, 0.9464, 0.5707], ["Hf", 0.4752, 0.5651, 0.5623], ["O", 0.4377, 0.734, 0.5396], ["O", 0.5361, 0.9371, 0.5239], ["O", 0.1124, 0.2938, 0.9487], ["O", 0.3487, 0.8334, 0.9672], ["Hf", 0.1709, 0.6818, 0.5631], ["B", 0.6215, 0.6024, 0.9369], ["O", 0.7122, 0.0004, 0.7791], ["O", 0.5082, 0.2912, 0.853], ["O", 0.9783, 0.4168, 0.7909], ["Hf", 0.1765, 0.1517, 0.8986], ["O", 0.3492, 0.356, 0.6823], ["Hf", 0.4514, 0.3921, 0.9016], ["O", 0.5123, 0.4818, 0.5062], ["B", 0.5174, 0.2963, 0.6057], ["B", 0.7798, 0.5921, 0.7106], ["O", 0.584, 0.0046, 0.8621], ["Hf", 0.3004, 0.293, 0.7385], ["Hf", 0.8005, 0.2341, 0.5686], ["O", 0.9869, 0.2489, 0.5792], ["O", 0.8414, 0.3499, 0.9659], ["Hf", 0.7518, 0.2155, 0.9208], ["O", 0.0232, 0.4328, 0.5125], ["O", 0.1156, 0.7093, 0.7723], ["O", 0.3902, 0.3896, 0.9718], ["O", 0.5766, 0.1491, 0.7002], ["O", 0.1418, 0.4195, 0.6228], ["O", 0.4631, 0.1834, 0.6052], ["O", 0.275, 0.1102, 0.7442], ["Hf", 0.6107, 0.9813, 0.7205], ["O", 0.8362, 0.4185, 0.5949], ["O", 0.7213, 0.6078, 0.6694], ["Hf", 0.8895, 0.9953, 0.7518], ["O", 0.7075, 0.738, 0.8708], ["O", 0.3636, 0.8744, 0.4842], ["O", 0.7722, 0.2906, 0.5098], ["O", 0.1928, 0.7867, 0.8742], ["O", 0.3654, 0.9299, 0.568], ["O", 0.8551, 0.2757, 0.673], ["Hf", 0.1318, 0.4241, 0.9017], ["Hf", 0.7461, 0.4085, 0.6542], ["O", 0.3286, 0.0746, 0.8795], ["O", 0.9088, 0.9074, 0.8112], ["O", 0.4459, 0.991, 0.7718], ["O", 0.4378, 0.7928, 0.8677], ["O", 0.2932, 0.5458, 0.5692], ["O", 0.873, 0.8977, 0.4753], ["O", 0.8909, 0.9129, 0.9922], ["O", 0.6068, 0.5252, 0.9017], ["O", 0.5862, 0.5176, 0.8055], ["O", 0.7499, 0.6561, 0.748], ["B", 0.0238, 0.5957, 0.8584], ["O", 0.6883, 0.839, 0.5855], ["Hf", 0.5565, 0.6514, 0.8472], ["Hf", 0.4223, 0.9617, 0.8428], ["Hf", 0.6195, 0.3464, 0.8064], ["O", 0.8528, 0.8874, 0.8997], ["O", 0.1655, 0.861, 0.5517], ["O", 0.6828, 0.0829, 0.5744], ["Hf", 0.9321, 0.3221, 0.7306], ["B", 0.6451, 0.7291, 0.7524], ["O", 0.0557, 0.9038, 0.7487], ["B", 0.3199, 0.0171, 0.768], ["O", 0.9275, 0.1372, 0.9423], ["O", 0.1597, 0.6532, 0.4906], ["O", 0.0942, 0.0901, 0.4767], ["O", 0.5423, 0.9239, 0.6513], ["O", 0.5965, 0.7813, 0.7139]]}, "structure_after_r2scan": {"lattice_angstrom": [[10.9, 0.0, 0.0], [0.0, 10.9, 0.0], [0.0, 0.0, 29.922]], "sites_fractional": [["Ga", 0.9869, 0.9939, 0.4461], ["Ga", 0.2137, 0.2187, 0.461], ["Ga", 0.0523, 0.5279, 0.4643], ["Ga", 0.2539, 0.7626, 0.4558], ["Ga", 0.5066, 0.9893, 0.4601], ["Ga", 0.7321, 0.2228, 0.457], ["Ga", 0.4994, 0.4955, 0.4474], ["Ga", 0.7795, 0.7672, 0.4544], ["P", 0.1318, 0.3764, 0.4132], ["P", 0.3748, 0.1223, 0.4169], ["P", 0.1251, 0.8715, 0.4074], ["P", 0.3734, 0.6289, 0.4096], ["P", 0.6264, 0.365, 0.4098], ["P", 0.8699, 0.1321, 0.4062], ["P", 0.6251, 0.8658, 0.4106], ["P", 0.8893, 0.6182, 0.4162], ["Ga", 0.0029, 0.2569, 0.365], ["Ga", 0.253, 0.0019, 0.3657], ["Ga", 0.9983, 0.7458, 0.3644], ["Ga", 0.2501, 0.4969, 0.3645], ["Ga", 0.4934, 0.2449, 0.3653], ["Ga", 0.7463, 0.9984, 0.3644], ["Ga", 0.5011, 0.7489, 0.3635], ["Ga", 0.7546, 0.5001, 0.3666], ["P", 0.125, 0.125, 0.3188], ["P", 0.375, 0.375, 0.3188], ["P", 0.125, 0.625, 0.3188], ["P", 0.375, 0.875, 0.3188], ["P", 0.625, 0.125, 0.3188], ["P", 0.875, 0.375, 0.3188], ["P", 0.625, 0.625, 0.3188], ["P", 0.875, 0.875, 0.3188], ["Ga", 0.0, 0.0, 0.2732], ["Ga", 0.25, 0.25, 0.2732], ["Ga", 0.0, 0.5, 0.2732], ["Ga", 0.25, 0.75, 0.2732], ["Ga", 0.5, 0.0, 0.2732], ["Ga", 0.75, 0.25, 0.2732], ["Ga", 0.5, 0.5, 0.2732], ["Ga", 0.75, 0.75, 0.2732], ["P", 0.125, 0.375, 0.2277], ["P", 0.375, 0.125, 0.2277], ["P", 0.125, 0.875, 0.2277], ["P", 0.375, 0.625, 0.2277], ["P", 0.625, 0.375, 0.2277], ["P", 0.875, 0.125, 0.2277], ["P", 0.625, 0.875, 0.2277], ["P", 0.875, 0.625, 0.2277], ["Ga", 0.0, 0.25, 0.1821], ["Ga", 0.25, 0.0, 0.1821], ["Ga", 0.0, 0.75, 0.1821], ["Ga", 0.25, 0.5, 0.1821], ["Ga", 0.5, 0.25, 0.1821], ["Ga", 0.75, 0.0, 0.1821], ["Ga", 0.5, 0.75, 0.1821], ["Ga", 0.75, 0.5, 0.1821], ["P", 0.125, 0.125, 0.1366], ["P", 0.375, 0.375, 0.1366], ["P", 0.125, 0.625, 0.1366], ["P", 0.375, 0.875, 0.1366], ["P", 0.625, 0.125, 0.1366], ["P", 0.875, 0.375, 0.1366], ["P", 0.625, 0.625, 0.1366], ["P", 0.875, 0.875, 0.1366], ["Ga", 0.998, 0.0057, 0.0909], ["Ga", 0.2479, 0.2485, 0.0868], ["Ga", 0.0066, 0.496, 0.0912], ["Ga", 0.2489, 0.7485, 0.0922], ["Ga", 0.4967, 0.0035, 0.0892], ["Ga", 0.7477, 0.2558, 0.0917], ["Ga", 0.498, 0.5031, 0.0911], ["Ga", 0.7457, 0.7487, 0.0901], ["P", 0.1169, 0.372, 0.0413], ["P", 0.3783, 0.1229, 0.0363], ["P", 0.1276, 0.8755, 0.0476], ["P", 0.3668, 0.6221, 0.0458], ["P", 0.6246, 0.3826, 0.0446], ["P", 0.876, 0.1392, 0.0477], ["P", 0.6167, 0.8734, 0.0435], ["P", 0.8766, 0.6182, 0.046], ["Ga", 0.9729, 0.2569, 0.9875], ["Ga", 0.2586, 0.9713, 0.9952], ["Ga", 0.9759, 0.7726, 0.0073], ["Ga", 0.2595, 0.4839, 0.9976], ["Ga", 0.4965, 0.2758, 0.9948], ["Ga", 0.7483, 0.0102, 0.0067], ["Ga", 0.4707, 0.763, 0.0011], ["Ga", 0.7701, 0.4827, 0.9981], ["Hf", 0.0777, 0.1473, 0.5434], ["O", 0.4824, 0.2907, 0.7546], ["Hf", 0.7357, 0.9495, 0.8459], ["O", 0.1952, 0.683, 0.6318], ["B", 0.6835, 0.742, 0.5581], ["O", 0.2714, 0.4335, 0.7811], ["O", 0.6329, 0.3138, 0.6051], ["B", 0.0745, 0.7927, 0.7358], ["O", 0.7199, 0.7633, 0.5149], ["O", 0.9554, 0.5403, 0.8938], ["O", 0.4467, 0.6442, 0.6329], ["O", 0.1154, 0.5456, 0.8413], ["Hf", 0.3012, 0.712, 0.9105], ["Hf", 0.9782, 0.9653, 0.9342], ["Hf", 0.8856, 0.2696, 0.8266], ["Hf", 0.0776, 0.8691, 0.8239], ["Hf", 0.5113, 0.0273, 0.5928], ["O", 0.681, 0.0841, 0.9586], ["B", 0.1547, 0.6764, 0.6747], ["O", 0.9954, 0.7616, 0.9454], ["O", 0.4419, 0.4125, 0.602], ["O", 0.7609, 0.3054, 0.7729], ["O", 0.6379, 0.6401, 0.5783], ["O", 0.2143, 0.2493, 0.5203], ["O", 0.7312, 0.6142, 0.9547], ["O", 0.9625, 0.7103, 0.8477], ["O", 0.1007, 0.3573, 0.7261], ["O", 0.3814, 0.5683, 0.8776], ["O", 0.7675, 0.9725, 0.6983], ["O", 0.1948, 0.5791, 0.7], ["O", 0.2057, 0.5591, 0.943], ["O", 0.8858, 0.0781, 0.5383], ["Hf", 0.9968, 0.4524, 0.5759], ["O", 0.8423, 0.5033, 0.7094], ["Hf", 0.1208, 0.5141, 0.7686], ["O", 0.8033, 0.1172, 0.862], ["O", 0.2689, 0.3265, 0.8891], ["O", 0.0021, 0.6358, 0.5709], ["Hf", 0.2813, 0.4933, 0.6388], ["O", 0.5151, 0.6714, 0.9513], ["B", 0.4123, 0.8645, 0.5268], ["O", 0.0613, 0.0105, 0.8711], ["O", 0.5961, 0.3724, 0.6939], ["B", 0.547, 0.2732, 0.7141], ["O", 0.6598, 0.0753, 0.4773], ["O", 0.9388, 0.1644, 0.7657], ["O", 0.2398, 0.9506, 0.7985], ["O", 0.0783, 0.7649, 0.6915], ["O", 0.0425, 0.2779, 0.8637], ["O", 0.174, 0.0549, 0.5878], ["Hf", 0.8499, 0.7052, 0.9053], ["Hf", 0.5856, 0.7465, 0.6428], ["O", 0.5699, 0.7614, 0.7911], ["Hf", 0.7445, 0.9688, 0.5259], ["O", 0.1523, 0.0369, 0.9531], ["O", 0.7479, 0.3392, 0.8615], ["O", 0.5735, 0.2917, 0.9391], ["B", 0.2247, 0.9561, 0.5683], ["Hf", 0.4609, 0.5724, 0.5615], ["O", 0.4143, 0.7424, 0.5407], ["O", 0.5281, 0.9401, 0.5244], ["O", 0.102, 0.2972, 0.9478], ["O", 0.3393, 0.835, 0.9672], ["Hf", 0.1638, 0.6911, 0.5612], ["B", 0.6119, 0.6039, 0.9365], ["O", 0.6977, 0.0002, 0.7781], ["O", 0.4966, 0.2927, 0.8529], ["O", 0.9646, 0.4213, 0.7902], ["Hf", 0.1648, 0.1547, 0.8975], ["O", 0.3321, 0.3588, 0.68], ["Hf", 0.441, 0.3944, 0.9014], ["O", 0.5034, 0.4924, 0.5055], ["B", 0.5058, 0.3046, 0.6038], ["B", 0.7609, 0.5987, 0.7106], ["O", 0.5714, 0.0084, 0.86], ["Hf", 0.2838, 0.2989, 0.7365], ["Hf", 0.7894, 0.2418, 0.5683], ["O", 0.9754, 0.2608, 0.5778], ["O", 0.8335, 0.351, 0.9657], ["Hf", 0.7436, 0.2183, 0.9208], ["O", 0.0122, 0.4363, 0.5109], ["O", 0.1024, 0.7147, 0.7707], ["O", 0.3828, 0.39, 0.9714], ["O", 0.5605, 0.1555, 0.6994], ["O", 0.1241, 0.4298, 0.6222], ["O", 0.4518, 0.1918, 0.6023], ["O", 0.259, 0.117, 0.7446], ["Hf", 0.5953, 0.9877, 0.7194], ["O", 0.8229, 0.4298, 0.5939], ["O", 0.7056, 0.6163, 0.669], ["Hf", 0.8744, 0.9997, 0.7506], ["O", 0.6963, 0.7417, 0.869], ["O", 0.3587, 0.8806, 0.4824], ["O", 0.7596, 0.2977, 0.5096], ["O", 0.1803, 0.789, 0.8736], ["O", 0.3522, 0.9442, 0.5651], ["O", 0.8399, 0.2852, 0.6716], ["Hf", 0.1208, 0.4269, 0.9009], ["Hf", 0.7315, 0.4181, 0.6528], ["O", 0.3155, 0.0763, 0.8776], ["O", 0.8958, 0.9126, 0.8104], ["O", 0.4318, 0.9965, 0.7702], ["O", 0.4255, 0.7969, 0.8684], ["O", 0.2797, 0.549, 0.568], ["O", 0.8701, 0.9002, 0.4762], ["O", 0.8854, 0.9149, 0.9922], ["O", 0.5972, 0.5266, 0.9014], ["O", 0.5722, 0.5193, 0.8061], ["O", 0.7272, 0.6612, 0.748], ["B", 0.0124, 0.5993, 0.8576], ["O", 0.6847, 0.8451, 0.5855], ["Hf", 0.5429, 0.6545, 0.8473], ["Hf", 0.4104, 0.9633, 0.8413], ["Hf", 0.6041, 0.3488, 0.8056], ["O", 0.8418, 0.8909, 0.8995], ["O", 0.1557, 0.8699, 0.5478], ["O", 0.6745, 0.0888, 0.5738], ["Hf", 0.9156, 0.3291, 0.7298], ["B", 0.6219, 0.7338, 0.7516], ["O", 0.04, 0.9086, 0.7473], ["B", 0.3053, 0.0222, 0.7674], ["O", 0.9198, 0.1379, 0.942], ["O", 0.1559, 0.6556, 0.4893], ["O", 0.0903, 0.0966, 0.4764], ["O", 0.5283, 0.9318, 0.6492], ["O", 0.5774, 0.7887, 0.7129]]}, "definitions": "The barrier for holes is the channel's valence edge less the insulator's, and that for electrons is the insulator's conduction edge less the channel's. By our own rule, the glass's valence edge passes over one filled level for every 20 anions, which in oxides usually puts it 0.2 to 0.7 eV under the highest, and with nitrogen can put it further. Its conduction edge passes over up to as many empty levels that are spread over fewer than ten atoms.", "run_times": ["r²SCAN and HSE06 on the channel's crystal in our DFT code (8 atoms): 15 s on 16 vCPUs (AMD EPYC).", "melt, quench and vibrations of the glass with PET-MAD, 6 runs (114 atoms): 2,538 to 2,713 s each on 4 vCPUs (AMD EPYC).", "r²SCAN relaxation of the glass in our DFT code, 6 runs (114 atoms): 170 to 969 s each on 16 vCPUs (AMD EPYC, Intel Xeon).", "levels of the glass in our DFT code, once with HSE06 and twice with dielectric-dependent PBE0, 6 runs (114 atoms): 505 to 909 s each on 16 vCPUs (AMD EPYC, Intel Xeon).", "melt and quench of the insulator on the channel with PET-MAD, 10 runs (214 atoms): 488 to 1,560 s each on 16 vCPUs (AMD EPYC, Intel Xeon).", "r²SCAN relaxation of the stack in our DFT code, 10 runs (214 atoms): 179 to 693 s each on 16 vCPUs (AMD EPYC, Intel Xeon)."]}